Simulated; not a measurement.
{"formula": "V12Ga3Al", "space_group": "Pmmm", "property": "plasma frequency and Fermi velocity", "method": {"name": "r²SCAN", "program": "The DFT code and BoltzTraP2 26.3.1", "known_error": "In our tests on 28 metals, its plasma frequencies missed the measured ones by 13% in the median and were mostly too high, most of all in the magnets Fe and FeSn, at 1.7 and 2.6 times the measured."}, "notes": ["BoltzTraP2 interpolated the bands from 1881 irreducible k-points. The sums over the Fermi surface are at 300 K, without spin–orbit coupling. The plasma frequency is Drude's, unscreened. All electrons are taken to have one mean free path λ, which isn't calculated. Correlations that make electrons heavier are left out.", "These are the figures of the magnetic order that is given, and can change much with that order.", "The remaining notes are on the crystal's structure and ground state.", "r²SCAN can give a metal moments that are too large, or that the real one lacks, and can choose the wrong order."], "caution": "The crystal's structure or ground state is in some doubt; see the notes after the results.", "values": {"plasma_frequency_eV": 1.59, "rms_fermi_velocity_1e5_m_per_s": 1.45, "resistivity_times_mean_free_path_1e-16_ohm_m2": 31.3, "lowest_plasma_frequency_eV": 1.45, "highest_plasma_frequency_eV": 1.81, "resistivity_times_mean_free_path_along_best_axis_1e-16_ohm_m2": 24.7, "resistivity_times_mean_free_path_along_worst_axis_1e-16_ohm_m2": 37.2}, "structure": {"cell": {"a": 4.776, "b": 4.807, "c": 9.66}, "sites": [["V", "2m", 0, 0.2495, 0], ["V", "2n", 0, 0.2503, 0.5], ["V", "2s", 0.5, 0, 0.1252], ["V", "2s", 0.5, 0, 0.3733], ["V", "4x", 0.2534, 0.5, 0.25], ["Ga", "1f", 0.5, 0.5, 0], ["Ga", "2q", 0, 0, 0.25], ["Al", "1h", 0.5, 0.5, 0.5]], "relaxed_in": "r²SCAN", "starting_structure": "a calculated one from the Alexandria database"}, "ground_state": {"method": "r²SCAN", "program": "dft", "energy_above_hull_meV_per_atom": 49, "magnetic_order": "antiferromagnetic"}, "notes_on_the_results": {"notes": ["The plasma frequency is 1.81 eV along c, 1.48 along a and 1.45 along b, with a root mean square of 1.59. On their own k-mesh, these sums have 0.63 states per eV and atom at the Fermi level.", "The resistivity times λ is 24.7 × 10⁻¹⁶ Ω m² along c, 35.4 along a and 37.2 along b, with a harmonic mean of 31.3.", "The remaining notes are on the crystal's structure and ground state.", "In its magnetic order, a distortion shifts atoms by up to 0.09 Å, which is averaged out in the structure that is given."]}, "run_times": {"this_property": ["r²SCAN single point with band energies, 11 runs (16 atoms, 512 k-points, spin-polarised): from 93 s (bands at 95 k-points) to 5.0 min (bands at 253 k-points) on 16 vCPUs, summing to 38 min.", "BoltzTraP2, band interpolation and Boltzmann transport, 4 runs (16 atoms, 26 bands): from 5 s (95 irreducible k-points) to 20 s (1,881 irreducible k-points) on 4 vCPUs (AMD EPYC), summing to 36 s.", "Together these used 10 vCPU-hours."]}}